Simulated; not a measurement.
{"formula": "NaPuO2(CO3)", "space_group": "P6_3/mmc", "property": "relaxed structure and formation energy", "method": {"name": "r²SCAN", "program": "dft", "known_error": "On compounds of Pa to Cm in our tests, with or without rVV10, it missed over 50 measured formation enthalpies by 0.07 to 0.08 eV per atom and 147 volumes by 2.2% on average."}, "notes": ["A learned potential took the relaxation's first steps, and DFT finished it. No distortion of lower symmetry was looked for, except any that an order of spins or orbitals brings, so the crystal may be unstable against one.", "The values with spin–orbit coupling rest on a further run, with no atom moved and the spins started along c. All the others leave it out. With Pa to Cm we haven't tested the coupling's effect on the formation energy against measurement, and it can differ much between functionals and between programs.", "The hull is built from a list of measured and predicted phases of these elements, in the same method. Most of those were relaxed by a learned potential and then loosely by DFT, which in a few left the potential's cell as it was.", "In our tests the cohesive energies of Th to Cm missed by up to 1 eV per atom.", "The density takes Pu's mass number as 244.", "A label such as O1 counts that element's sites, in the structure's order.", "A partly filled 5f shell has several states in r²SCAN, and a calculation can end in one that is up to 0.1 eV per atom above the lowest, with another gap and another ranking of the magnetic orders.", "The moments on plutonium are the spins alone, without the orbital moment, which opposes the spin and is usually as large or larger. The real moments on plutonium, and their order, may be quite different, or they may vanish.", "Plutonium has no stable isotope, so this crystal is radioactive.", "Its gap is called direct or indirect in the zone of the magnetic cell, which is twice as large as the crystal's primitive cell and folds its bands. r²SCAN puts the filled 5f levels of plutonium too high and the empty ones too low, so the real gap may be much wider than r²SCAN's, as it was by 1.5 to 2 eV in our tests of three dioxides.", "With spin–orbit coupling a gap in r²SCAN is usually too narrow, so it needn't be nearer the real one than the gap without.", "r²SCAN can choose the wrong magnetic order, or give one to a crystal that really has none."], "structure": {"cell": {"a": 5.048, "c": 9.233}, "sites": [["Na", "2a", 0, 0, 0], ["Pu", "2c", "1/3", "2/3", 0.25], ["C", "2d", "1/3", "2/3", 0.75], ["O", "4f", "1/3", "2/3", 0.0555], ["O", "6h", 0.8135, 0.627, 0.25]], "relaxed_in": "r²SCAN", "before_relaxation": {"source": "a calculated one, made by putting other elements into a structure from the Materials Project or the Crystallography Open Database and relaxing it with the learned potential PET-OMat", "space_group": "P6_3/mmc", "cell": {"a": 5.103, "c": 9.668}, "sites": [["Na", "2a", 0, 0, 0], ["Pu", "2c", "1/3", "2/3", 0.25], ["C", "2d", "1/3", "2/3", 0.75], ["O", "4f", "1/3", "2/3", 0.0601], ["O", "6h", 0.8133, 0.6266, 0.25]]}}, "values": {"formation_energy_eV_per_atom": -2.363, "energy_above_hull_meV_per_atom": 13, "cohesive_energy_eV_per_atom": 5.63, "band_gap_eV": 2.12, "gap_is_direct": false, "least_direct_gap_eV": 2.19, "density_g_per_cm3": 5.85, "volume_Å3_per_atom": 12.74, "magnetic_order": "antiferromagnetic", "kind_of_order_is_decided_in_this_method": true, "net_moment_μB_per_formula_unit": 0.0, "formation_energy_with_spin_orbit_eV_per_atom": -2.374, "band_gap_with_spin_orbit_eV": 1.74, "dimensions_of_bonding": 3, "is_polar": false, "nearest_neighbours_Å": {"C–O": 1.28, "Pu–O": 1.8, "Na–O": 2.83}, "neighbours": {"Na": "12 O (6 at 2.83 and 6 at 2.96 Å) [NaO₁₂ icosahedron]", "Pu": "8 O (2 at 1.80 and 6 at 2.53 Å, the nearest two 180° apart) [distorted PuO₈ hexagonal bipyramid]", "C": "3 O at 1.28 Å", "O1": "1 Pu at 1.80 Å and 3 Na at 2.96 Å", "O2": "1 C at 1.28 Å, 2 Pu at 2.53 Å and 2 Na at 2.83 Å"}, "shortest_distances_of_other_pairs_Å": {"Na–Pu": 3.72}, "lowest_mixture_of_other_formulas": [{"formula": "Na4PuO2(CO3)3", "space_group": "Cc", "share_of_atoms": 0.594, "formation_energy_eV_per_atom": -2.046, "structure_is_by_analogy": true}, {"formula": "PuO2(CO3)", "space_group": "Imm2", "share_of_atoms": 0.219, "formation_energy_eV_per_atom": -2.214, "structure_is_by_analogy": true}, {"formula": "PuO2", "space_group": "Fm-3m", "share_of_atoms": 0.188, "formation_energy_eV_per_atom": -3.581, "structure_is_from": "the Materials Project"}], "energy_above_that_mixture_meV_per_atom": 8}, "notes_on_the_results": {"notes": ["Through its 12 O, Na shares faces with 2 Na and 6 Pu, edges with 6 Na, and corners with 6 C. Through its 8 O, Pu shares faces with 6 Na, edges with 3 C, and corners with 6 Pu. Through its 3 O, C shares edges with 3 Pu, and corners with 6 Na.", "The formation energy is relative to bcc Na, distorted δ-Pu (not its usual form, antiferromagnetic in r²SCAN, unlike the real metal), graphite and O₂ molecules.", "The crystal lies 13 meV per atom above another structure of this formula, one built by analogy with a form of NaNpCO₅, in space group Pmn2_1. That structure has a formation energy of −2.376 eV per atom and 14.0 Å³ per atom, and is listed with 16 atoms in its primitive cell. On its own mesh of k-points, that structure's gap is 2.1 eV in r²SCAN (a full calculation may find another magnetic order, and a gap that differs by about 1 eV)."]}, "run_times": {"relaxation_and_ground_state": ["The learned potential PET-OMat, first guess at the structure, which DFT may not use (16 atoms): 7 s on 4 vCPUs (AMD EPYC).", "r²SCAN single point, 8 runs (16 atoms): from 6 s (75 k-points, spin-polarised, light settings) to 21 s (256 k-points, spin-polarised) on 4 vCPUs, summing to 88 s.", "r²SCAN single point, 11 runs (spin-polarised): from 13 s (32 atoms, 54 k-points, light settings) to 49 s (32 atoms, 128 k-points) on 16 vCPUs, summing to 4.8 min.", "r²SCAN relaxation (16 atoms, 75 k-points, spin-polarised, 6 steps): 13 s on 16 vCPUs (AMD EPYC).", "r²SCAN single point with band energies, 3 runs (32 atoms, spin-polarised): from 18 s (16 k-points, bands at 10 k-points) to 56 s (128 k-points, bands at 35 k-points) on 16 vCPUs, summing to 99 s.", "r²SCAN+SOC single point with band energies, 2 runs (32 atoms, 16 k-points): 4.6 min (bands at 10 k-points) and 17 min (with a search for the band edges over many further k-points) on 16 vCPUs.", "Together these used 7.8 vCPU-hours."]}}